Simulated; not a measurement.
{"step": "C6H6* → cyclo[CCHCHCHCHCH]* + H*", "abbreviations": {"C6H6": "benzene, C6H6"}, "face": "C54-TiSi₂(131)", "about": "Part of a network of reactions for the thermal atomic layer deposition of TiSi2 on itself. The slab was cut from the crystal at rev-vdW-DF2's lattice (a = 4.805, b = 8.267, c = 8.541 Å), and is 7.5 Å thick, with its lowest 50% of atoms held and Si and Ti outermost. In rev-vdW-DF2 its surface energy is 10% above that of the lowest face that was tried, (111), at chemical potentials midway between those of the film's equilibria with its two neighbouring solids. In rev-vdW-DF2's tests of this slab with Cl, CO and an adatom, a finer k-mesh than the energies' moved an energy of adsorption by up to 0.01 eV (0.8%), a wider cell (where the site was the same) by 0.008 eV (0.5%), and more held layers by 0.01 eV (0.7%), where the percentages are of those energies' mean size. By rev-vdW-DF2's static energies this ending would take up more Si even at the film's Si-poor limit, so a lone fragment here binds to a face that would probably be partly covered. The film is taken to be this form of the crystal, though it may grow in another, or be amorphous.", "method": "Plane-wave PAW DFT in our DFT code. rev-vdW-DF2 made the structures and vibrations, from starts that learned potentials proposed, and r²SCAN+rVV10, optB88-vdW and RPBE are single points on those structures. optB88-vdW is close kin to rev-vdW-DF2, so their agreement shows little, and RPBE has no dispersion, so it binds large fragments too weakly. A star marks what is adsorbed. Each fragment is alone in its cell on a clean face, where a film that grows is crowded and rough. Energies are electronic, with no zero-point energy unless they say so. The slab is Ti24Si48, with its lowest 36 atoms held, in a cell of 1.11 nm² by 25 Å, with a dipole correction. Its k-mesh is 2×2 shifted for structures and 3×3 shifted for energies, which are extrapolated from a Gaussian smearing of 0.2 eV. Each energy had a search for lower electronic states. rev-vdW-DF2's also tested for a magnet, and the other methods have spin only where it found one. Wavenumbers are with the slab held still, so by the reduced mass the stretch of a bond to one of its atoms is too low, by up to about half where that atom is much the lighter. Reactants and products are each at their lowest found, and apart, from runs that aren't among those timed here. Free molecules and solids were relaxed in rev-vdW-DF2 too, in cells and meshes of their own, and each method has one cutoff for them and the slab. Atoms count as bonded within 1.22 times the sum of their covalent radii plus 0.1 Å, and hollows of different stacking aren't told apart.", "search": "The learned potential PET-MAD began 18 scans and 40 guesses with the bonds half made, and refined the lowest, which it also tried at 24 other places. Another learned potential climbed from 32 copies of the lowest tops. DFT tried 4 of the lowest paths, and a lower one may exist. Moves between sites and conformers are taken to be faster than the step. One calculator jumped between all these structures, which is the likely cause of any warning on its trajectory's energy.", "known_errors": ["Against 15 barriers of small molecules on Ru, Rh, Ir and NiAl, derived from measurements (three are those of functionals that match molecular beams, one of them RPBE), the mean absolute error was 0.41 eV (46% of the mean size) in rev-vdW-DF2, 0.50 (55%) in r²SCAN+rVV10, 0.35 (39%) in optB88-vdW and 0.16 (18%) in RPBE. On average rev-vdW-DF2 put the 7 from the gas 0.56 eV (77%) too low, the 5 splittings on the surface 0.29 eV (31%) too low and the 3 recombinations 0.28 eV (22%) too high. In rev-vdW-DF2, 29 differences between them of over 0.2 eV (0.87 on average) were 58% off, and 86% had the right sign. So rev-vdW-DF2 missed our pass mark (0.2 eV and 25%, with differences under 50% off and 85% right in sign). RPBE met it. Trends between faces are barely tested. No measured case had a halogen, a precursor or a large ligand, or was on Mo or a silicide.", "A random 162 steps were searched again on PET-MAD alone, about three times as hard and from another seed. In rev-vdW-DF2 its top was over 0.1 eV lower (about 14% of a typical barrier) in 24, and that much higher in 11. Only 10 of the lower ones were converged saddles that lead to the products, and those were at most 0.5 eV lower.", "As a test of the program alone, VASP made r²SCAN+rVV10 single points on the same structures for 1099 steps of smaller fragments without spin. Its barriers differed from our DFT code's by a mean 0.004 eV (0.6% of their mean size), and by at most 0.03."], "outcome": "The top is a saddle that was converged on DFT's forces, with a negative curvature along its mode. DFT relaxations from its two sides gave the structures before and after it. Those could stop at 0.05 eV/Å, so either may be a shelf and no true minimum.", "top_above_the_reactants_eV": {"rev-vdW-DF2": 1.37, "r²SCAN+rVV10": 1.45, "optB88-vdW": 1.47, "RPBE": 1.57, "range": "0.20 eV, 14% of their mean size (0.10 eV without RPBE)"}, "top_above_the_free_molecule_eV": {"rev-vdW-DF2": -0.09, "r²SCAN+rVV10": -0.02, "optB88-vdW": 0.05, "RPBE": 1.47, "range": "1.56 eV, 383% of their mean size (0.14 eV without RPBE)", "signs": "differ"}, "reaction_energy_eV": {"rev-vdW-DF2": 0.11, "r²SCAN+rVV10": 0.12, "optB88-vdW": 0.15, "RPBE": 0.29, "range": "0.18 eV, 107% of their mean size (0.04 eV without RPBE)", "signs": "agree"}, "rates": {"about": "By transition-state theory, at kT/h over the highest in free energy of the top and the two sides, with no tunnelling, diffusion or count of equivalent paths. Where two fragments meet, a constant is per site, and is to be multiplied by both coverages. The adsorbate's atoms vibrate harmonically on a rigid slab, with imaginary modes and those under 50 cm⁻¹ raised to that, which understates the entropy of what is loosely bound.", "°C": [200, 300, 400], "forward": {"rev-vdW-DF2_zero_point_change_to_the_top_eV": -0.2, "rev-vdW-DF2_prefactor_over_the_top_at_300_°C_per_s": "3.1e+12", "log10_rate_constant_per_s": {"rev-vdW-DF2": [-0.1, 2.1, 3.7], "r²SCAN+rVV10": [-0.9, 1.5, 3.2], "optB88-vdW": [-1.2, 1.3, 3.0], "RPBE": [-2.2, 0.4, 2.2], "range": [2.1, 1.7, 1.5], "range_without_RPBE": [1.1, 0.8, 0.7]}}, "backward": {"rev-vdW-DF2_zero_point_change_to_the_top_eV": -0.05, "rev-vdW-DF2_prefactor_over_the_top_at_300_°C_per_s": "1.3e+13", "log10_rate_constant_per_s": {"rev-vdW-DF2": [0.2, 2.5, 4.1], "r²SCAN+rVV10": [-0.5, 1.9, 3.6], "optB88-vdW": [-0.5, 2.0, 3.7], "RPBE": [0.0, 2.4, 4.0], "range": [0.7, 0.6, 0.5], "range_without_RPBE": [0.7, 0.6, 0.5]}}, "from_the_gas": {"about": "Of an ideal gas that is trapped at every collision, and then either leaves or takes this step, on 15 sites a nm².", "collisions_per_site_and_s_at_10_Pa": [9100.0, 8300.0, 7700.0], "log10_chance_per_collision": {"rev-vdW-DF2": [-2.1, -2.4, -2.6], "r²SCAN+rVV10": [-2.8, -3.0, -3.1], "optB88-vdW": [-3.6, -3.7, -3.6], "RPBE": [-18.7, -16.1, -14.3], "range": [16.6, 13.7, 11.7], "range_without_RPBE": [1.5, 1.3, 1.0]}}}, "in_rev-vdW-DF2": {"apart": {"C6H6*": "C to 1 Ti (×6)", "cyclo[CCHCHCHCHCH]*": "C to 1 Si and 1 Ti; C to 1 Ti (×5)", "H*": "H to 2 Ti"}, "along_the_path": {"before": {"eV_against_the_top_on_the_structures_mesh": -1.38, "parting_C11–H12_Å": 1.09, "bonded": "C to 1 Ti (×6)"}, "top": {"eV_against_the_top_on_the_structures_mesh": 0.0, "parting_C11–H12_Å": 1.67, "bonded": "C to 1 Ti (×5); C to 2 Ti; H to 1 Si and 1 Ti"}, "after": {"eV_against_the_top_on_the_structures_mesh": -0.24, "parting_C11–H12_Å": 2.37, "bonded": "C to 1 Ti (×5); C to 2 Ti; H to 1 Si and 1 Ti"}}, "at_the_top": {"bonds_to_the_slab_Å": {"C1–Ti(s)": [2.38], "C3–Ti(s)": [2.46], "C5–Ti(s)": [2.39], "C7–Ti(s)": [2.44], "C9–Ti(s)": [2.44], "C11–Ti(s)": [2.26, 2.35], "H12–Si(s)": [1.83], "H12–Ti(s)": [1.88]}, "own_bonds_Å": {"C1–C3": 1.41, "C3–C5": 1.41, "C5–C7": 1.42, "C7–C9": 1.41, "C1–C11": 1.43, "C9–C11": 1.44}, "bader_charge_e": -0.98, "bader_charges_e": {"C1": -0.12, "C3": -0.1, "C5": -0.12, "C7": -0.11, "C9": -0.13, "C11": -0.39}, "work_function_eV": {"clean": 4.38, "with_it": 3.97}, "d_band_centre_of_the_bonded_atoms_when_clean_eV": 1.09, "largest_move_of_a_slab_atom_Å": 0.33, "wavenumbers_cm-1": "945i 111 142 173 215 271 309 420 445 582 596 631 761 793 818 854 871 905 947 977 992 1025 1123 1128 1236 1322 1350 1373 1391 1454 1468 2988 3022 3078 3086 3113", "structure_Å": "C1 0.00 0.00 1.94; H2 -0.86 -0.67 1.85; C3 -0.23 1.32 2.35; H4 -1.25 1.66 2.57; C5 0.85 2.24 2.42; H6 0.67 3.29 2.66; C7 2.16 1.73 2.33; H8 3.02 2.38 2.50; C9 2.38 0.37 2.01; H10 3.40 -0.02 2.06; C11 1.30 -0.47 1.58; H12 0.91 -2.03 1.12; Ti(s) 1.00 1.31 0.22; Ti(s) 1.82 -1.55 -0.45; Si(s) -0.29 -2.88 0.03"}}, "notes": ["No barrier was sought between the gas and its adsorbed state."], "run_times": ["a search for a fragment's poses with the learned potential PET-MAD (84 atoms): 877 s on 16 vCPUs (Intel Xeon).", "a search for a step's saddles with the learned potential PET-MAD (84 atoms): 1,096 s on 16 vCPUs (AMD EPYC).", "rev-vdW-DF2 search for a saddle and its ends in our DFT code, with the learned potential PET-MAD choosing the steps, 2 runs (84 atoms): 233 to 990 s each on 16 vCPUs (AMD EPYC, Intel Xeon).", "rev-vdW-DF2 relaxation of a slab in our DFT code (72 atoms): 31 s on 16 vCPUs (AMD EPYC).", "rev-vdW-DF2 single point on a slab in our DFT code, with a search for lower electronic states, 3 runs (72 to 84 atoms): 14 to 344 s each on 16 vCPUs (AMD EPYC, Intel Xeon).", "r²SCAN+rVV10 single point on a slab in our DFT code, with a search for lower electronic states, 2 runs (72 to 84 atoms): 104 to 111 s each on 16 vCPUs (AMD EPYC).", "optB88-vdW single point on a slab in our DFT code, with a search for lower electronic states, 2 runs (72 to 84 atoms): 31 to 65 s each on 16 vCPUs (AMD EPYC, Intel Xeon).", "RPBE single point on a slab in our DFT code, with a search for lower electronic states, 2 runs (72 to 84 atoms): 40 to 51 s each on 16 vCPUs (Intel Xeon).", "searches for saddles and their ends with a learned potential, and not DFT (84 atoms): 24 s on one shared H100.", "rev-vdW-DF2 force constants of an adsorbate by finite differences in our DFT code, 2 runs (84 atoms): 407 to 801 s each on 16 vCPUs (AMD EPYC, Intel Xeon)."]}